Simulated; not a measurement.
{"formula": "Sm3AuO6", "space_group": "P-1", "property": "refractive index and optical absorption", "method": {"name": "r²SCAN by independent particles, moved to HSE06's gap, without excitons, local fields, phonons or spin–orbit coupling", "program": "our DFT code"}, "notes": ["If p, d or f levels of Au form a band edge, spin–orbit coupling mixes them, which can brighten a weak or forbidden transition, though not one that parity forbids, and can shrink the spread between polarisations. The 4f electrons of Sm are held in the core, so every transition from or to them is missing, and the real crystal can absorb light below these onsets.", "If this gap lies between the filled and the empty d levels of Au, excitations within that shell can absorb light far below it.", "The onsets share the error of HSE06's gap. In our one test on a compound with trivalent Cu, Ag or Au, the mixed-valent AgO, HSE06's gap was a few tenths of an eV narrower than the measured one, though it often overstates other metals' gaps between d levels.", "Coordinates of k are in the reciprocal axes of the conventional cell.", "The remaining notes are on the crystal's structure and ground state.", "Sm is calculated as trivalent, with its 4f electrons held in the core, so their moment and levels are left out. Its PAW file is pslibrary's, regenerated with an added f projector that was set by agreement with VASP.", "Sm's empty 4f level may really lie below the conduction band, and narrow the gap.", "The gap in r²SCAN is usually too narrow, unless a real 4f level lies inside it.", "The ground state's values with spin–orbit coupling are our DFT code's without it, plus the changes that VASP finds in r²SCAN, since our DFT code can't add it with our PAW files that hold 4f electrons in the core."], "structure": {"cell": {"a": 3.727, "b": 5.629, "c": 7.073, "alpha": 90.74, "beta": 103.02, "gamma": 91.11}, "sites": [["Sm", "1a", 0, 0, 0], ["Sm", "2i", 0.3896, 0.471, 0.7335], ["Au", "1b", 0, 0, 0.5], ["O", "2i", 0.1293, 0.7923, 0.2954], ["O", "2i", 0.1555, 0.3003, 0.3835], ["O", "2i", 0.4834, 0.7443, 0.9792]], "relaxed_in": "r²SCAN", "starting_structure": "a measured one from the Crystallography Open Database"}, "values": {"refractive_index_at_long_wavelengths": 2.12, "electronic_permittivity": 4.47, "refractive_index_at_589_nm": 2.17, "refractive_index_at_589_nm_by_polarisation": {"at 39° from a": 2.0, "at 29° from c": 2.21, "at 17° from b": 2.3}, "birefringence_at_long_wavelengths": 0.256, "birefringence_at_589_nm": 0.302, "abbe_number": 25, "onset_of_direct_absorption_at_1_per_μm_eV": 3.7, "onset_above_band_gap_eV": 0.21, "onset_of_direct_absorption_at_10_per_μm_eV": 4.22, "direct_absorption_at_589_nm_per_μm": 0, "efficiency_of_an_ideal_solar_cell_0.5_μm_thick_by_direct_absorption_percent": 0.7}, "ground_state": {"method": "r²SCAN", "program": "our DFT code", "energy_above_hull_meV_per_atom": 0, "magnetic_order_without_4f_moments": "none"}, "notes_on_the_results": {"notes": ["Every transition is moved up by 1.20 eV, which makes the least direct gap 3.49 eV, as in HSE06. That is also its band gap.", "The transition across r²SCAN's least direct gap, at the zone-boundary point k = (0, 0.5, −0.5), is forbidden or nearly so: its Kane energy 2|p|²/m is under 0.01 eV. The first transition at that point whose mean Kane energy is 1 eV or more lies 1.84 eV higher.", "Some polarisation reaches 1 per μm at 3.59 eV, and at 4.11 eV all of them do, a spread of 0.52 eV. The first polarisation lies at 31° from c and the last at 49° from a, 73° apart.", "Up to 10 eV, the mean ε₂, smoothed, has peaks of 2.5 at 5.3 eV, 5.3 at 7.1 eV and 5.1 at 9.4 eV.", "In hindsight, the test on AgO probably shows no error of HSE06's."], "on_the_method": {"known_error": "We have no test with 4f electrons held in the core, and in our tests on 54 other crystals with direct gaps over 1.2 eV, it missed the refractive index measured below the gap by 3% on average."}}, "run_times": {"this_property": ["Our DFT code, HSE06 single point with band energies (10 atoms, 72 k-points, bands at 5 k-points): 98 s on 16 vCPUs (AMD EPYC).", "Our DFT code, r²SCAN single point with independent-particle optics, 2 runs (10 atoms, 126 k-points): 22 s (1 k-point for the optics, 30 empty bands) and 7.6 min (47 empty bands) on 4 vCPUs (AMD EPYC).", "Together these used 58 vCPU-minutes."]}}